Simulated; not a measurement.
{"formula": "Ba3Pd4In4", "space_group": "I-43m", "property": "relaxed structure and formation energy", "method": {"name": "r²SCAN", "program": "dft", "known_error": "On alloys and other crystals with few anions or none in our tests, it missed measured formation enthalpies by 0.05 eV per atom and volumes by 1.5% on average. Its competing phases and elements may have used any of our builds. Put on one zero, their energies agreed within 0.13 meV per atom in nine of ten, but about one magnetic run in fifty ended in another state."}, "notes": ["A learned potential took the relaxation's first steps, and DFT finished it. No distortion of lower symmetry was looked for, except any that an order of spins or orbitals brings, so the crystal may be unstable against one.", "The hull is built from a list of measured and predicted phases of these elements, in the same method. Most of those were relaxed by a learned potential and then loosely by DFT, which in a few left the potential's cell as it was.", "In our tests the cohesive energies of 22 transition metals missed by 0.4 eV per atom on average, and a compound carries its elements' errors in proportion.", "The states at the Fermi level are averaged over about 0.1 eV.", "The formation energy is relative to bcc Ba, fcc Pd (ferromagnetic in r²SCAN, unlike the real metal; the moments lower that metal by about 10 meV per Pd atom) and tetragonal In."], "values": {"formation_energy_eV_per_atom": -0.639, "energy_above_hull_meV_per_atom": 53, "cohesive_energy_eV_per_atom": 3.56, "band_gap_eV": 0.0, "states_at_fermi_level_per_eV_per_atom": 0.5, "unenhanced_sommerfeld_coefficient_mJ_per_K2_per_mol_of_atoms": 1.17, "density_g_per_cm3": 7.26, "volume_Å3_per_atom": 26.97, "magnetic_order": "none", "dimensions_of_bonding": 3, "is_polar": false, "nearest_neighbours_Å": {"Pd–In": 2.66, "Ba–In": 3.45}, "neighbours": {"Ba": "8 In (4 at 3.45 and 4 at 3.98 Å), 4 Pd at 3.49 Å and 4 Ba at 4.20 Å", "Pd": "4 In (1 at 2.66 and 3 at 2.80 Å), 3 Pd at 2.92 Å and 3 Ba at 3.49 Å", "In": "4 Pd (1 at 2.66 and 3 at 2.80 Å) and 6 Ba (3 at 3.45 and 3 at 3.98 Å)"}, "lowest_mixture_of_other_formulas": [{"formula": "BaPdIn", "space_group": "C2/m", "share_of_atoms": 0.545, "formation_energy_eV_per_atom": -0.687, "structure_is_from": "Alexandria"}, {"formula": "BaPd3In2", "space_group": "P6mm", "share_of_atoms": 0.273, "formation_energy_eV_per_atom": -0.707, "structure_is_from": "our own calculations"}, {"formula": "BaPdIn2", "space_group": "Cmcm", "share_of_atoms": 0.182, "formation_energy_eV_per_atom": -0.685, "structure_is_from": "the Materials Project"}], "energy_above_that_mixture_meV_per_atom": 53}, "structure": {"cell": {"a": 8.403}, "sites": [["Ba", "6b", 0, 0.5, 0.5], ["Pd", "8c", 0.1228, 0.1228, 0.1228], ["In", "8c", 0.3055, 0.3055, 0.3055]], "relaxed_in": "r²SCAN", "before_relaxation": {"source": "a calculated one from the Alexandria database", "space_group": "I-43m", "cell": {"a": 8.478}, "sites": [["Ba", "6b", 0, 0.5, 0.5], ["Pd", "8c", 0.1228, 0.1228, 0.1228], ["In", "8c", 0.3052, 0.3052, 0.3052]]}}, "notes_on_the_results": {"notes": ["Another structure of this formula, one from Alexandria in space group Immm, lies 46 meV per atom below the crystal. That structure has a formation energy of −0.686 eV per atom and 25.7 Å³ per atom, and is listed with 11 atoms in its primitive cell. On its own mesh of k-points, that structure's gap is zero in r²SCAN.", "No lower state came from starting with parallel spins."]}, "run_times": {"relaxation_and_ground_state": ["The learned potential PET-MAD, first guess at the structure, which DFT may not use (11 atoms): 12 s on 4 vCPUs (AMD EPYC).", "r²SCAN single point, 5 runs (11 atoms): from 11 s (5×5×5 k-mesh, light settings) to 22 s (7×7×7 k-mesh) on 4 vCPUs (Intel Xeon), summing to 90 s.", "r²SCAN relaxation (11 atoms, 5×5×5 k-mesh, 4 steps): 25 s on 4 vCPUs (Intel Xeon).", "r²SCAN single point with band energies (11 atoms, 6×6×6 k-mesh, bands at 47 k-points): 48 s on 4 vCPUs (Intel Xeon).", "Together these used 12 vCPU-minutes."]}}